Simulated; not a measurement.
{"material": "amorphous SiO₂/largely crystalline HfO₂ with an oxide layer of 75% Tm and 25% C", "family": "dipole layers between amorphous silica and largely crystalline hafnia", "design": {"dopant": "Tm", "codopant": "C", "share": 25}, "added_cations_1e14_per_cm2": {"C": 1.81, "Tm": 5.44}, "method": "Learned potentials made this structure. NEP89 quenched the two films, and PET-MAD relaxed them, and then, with every mass set to 25 u, melted the middle of the stack at 5000 K, held it at 3200 K for 4.5 ps, cooled it to 1400 K in 9 ps and then to 100 K, and relaxed it. r²SCAN in our DFT code at 500 eV (PAW, Γ point, dipole correction) then relaxed it for up to 12 steps, towards 0.12 eV/Å. Atoms tagged 0 stayed where the potentials put them, and those tagged 2 moved as one body. The undoped stacks' and crystalline oxides' values were calculated beforehand in our DFT code, with the same PAW files. A threshold shift is the vacuum step of a blank, which is the same stack with a layer of HfO₂, less this stack's. The learned potential is poor for open 4f shells, so it melted Lu in place of Tm, and only the DFT relaxation tells the two apart. There Tm is trivalent, with its 4f electrons held in the core, so their levels are left out of the gap. In trials with C alone, no chain of bonds joined the silica to the hafnia in 12 of 16 cells. The shift of such a cell is that of two separate faces with the oxide between them, and not of a bonded gate stack. About half of the carbon was free CO₂.", "check_against_measurements": "This method missed its check: for six elements, differences between mean shifts were 0.32 V off, where 0.25 was allowed and predicting no change gives 0.44. That supports a large change's direction, and not its size. The other quantities are unchecked. No measured shift was compared for C. No measured shift was compared for Tm.", "limits": "There is no silicon channel, gate metal or fixed charge, and the layer was put at the interface by hand. The potentials have no explicit long-range electrostatics. PET-MAD's energies favour large dipoles more than r²SCAN's do, so it probably exaggerates differences between layers. The slab's free faces can set its gap. The melt's height is fixed by an assumed volume for each oxide, which the added thickness mostly repeats.", "note": "This is one small glass. Its step scatters from glass to glass by 0.6 to 1.2 V, depending on the layer, so only the mean of many is a prediction. A state's shares are as our DFT code divides it among the atoms, and another division would give other shares.", "caution": "Some of these results are doubtful; see the notes after them.", "zero_of_the_shifts": "The blank only adds HfO₂ to HfO₂, which should shift nothing, yet its vacuum step lies 0.26 ± 0.05 V from that of the stack with no layer, for an unknown cause. So the zero of these shifts is unsure by about that much, and those from the blank were mostly more negative than the measured ones.", "threshold_shift_of_all_cells_V": {"mean": -0.318, "standard_error": 0.092, "cells": 124, "mean_from_the_stack_with_no_layer": -0.047}, "r2SCAN": {"vacuum_step_hafnia_less_silica_eV": 0.241, "slab_gap_eV": 3.957, "highest_filled_state_shares": {"O": 0.97, "Si": 0.0, "Hf": 0.03, "Tm": 0.0, "C": 0.0}, "lowest_empty_state_shares": {"O": 0.69, "Si": 0.2, "Hf": 0.08, "Tm": 0.03, "C": 0.0}, "threshold_shift_V": -1.829, "largest_force_left_eV_per_angstrom": 0.051, "dopants": {"C": {"effective_coordination_number": 2.99, "oxygen_bond_angstrom": 1.284, "share_of_its_oxygens_on_Si": 0.0, "share_of_its_oxygens_on_Hf": 0.67}, "Tm": {"effective_coordination_number": 4.77, "oxygen_bond_angstrom": 2.187, "share_of_its_oxygens_on_Si": 0.15, "share_of_its_oxygens_on_Hf": 0.69}}, "Si_O_Si_bridges": 46, "oxygens_on_one_Si": 4, "O_O_bonds": 0}, "structure_from_the_learned_potentials": {"cell_angstrom": [10.5, 10.5, 29.0], "elements": "O Si O O Si O O O O O O O Si Si O O Si Si O O Si O O O O O O Si Si O Si Si O Si Si Si O Si O O O Si Si O O O O O Si Si O O Si Si O O O O O O Si O O O O Si O O O O Si O O O O Hf O O Hf O O O O O O O Hf O O O O O O Hf O O O O Hf O O O Hf Hf O O Hf Hf O O O O O O O O Hf O Hf O Hf Hf O Hf O Hf O Hf O Hf Hf O Hf O O Hf O Hf Hf O O Hf O Hf O O O Tm O O O O O O C O Tm O Tm Tm O C Tm Tm O", "tags": "111010100010011100000100100111111011000101011111000100100001010010110010122222112211112221212122112212111122211111121222122221212111212122211211111111111111111111111", "positions_angstrom": [[2.435, 5.358, 10.075], [1.462, 8.025, 11.58], [0.063, 1.638, 10.488], [10.174, 3.996, 5.057], [5.393, 1.498, 11.67], [6.128, 1.006, 5.535], [5.675, 1.446, 10.081], [4.032, 7.667, 8.158], [0.287, 7.834, 7.373], [8.171, 8.088, 7.722], [2.261, 0.441, 15.685], [9.475, 1.37, 5.448], [5.433, 10.312, 6.429], [3.265, 4.154, 9.34], [9.615, 8.555, 9.729], [8.781, 10.41, 11.416], [9.619, 8.668, 8.123], [2.504, 10.096, 6.691], [2.319, 4.42, 5.436], [2.261, 8.677, 5.889], [0.765, 8.012, 5.828], [6.889, 6.835, 9.783], [1.303, 0.606, 6.318], [10.314, 9.224, 5.218], [8.596, 5.499, 11.52], [5.412, 8.695, 6.112], [7.575, 3.194, 5.359], [2.147, 5.166, 11.67], [4.006, 9.583, 11.812], [4.7, 4.187, 10.112], [7.376, 6.474, 11.287], [8.938, 1.405, 10.808], [10.329, 4.073, 9.58], [4.936, 7.294, 6.854], [4.995, 4.524, 11.692], [0.807, 3.054, 10.357], [6.409, 2.52, 7.661], [6.594, 1.3, 8.722], [6.242, 6.45, 7.301], [2.293, 2.871, 9.697], [8.523, 5.543, 8.281], [9.134, 8.864, 11.262], [10.264, 0.127, 6.102], [8.088, 1.356, 9.387], [8.571, 2.508, 11.895], [8.83, 7.103, 16.861], [7.556, 4.052, 14.214], [7.897, 7.96, 11.816], [9.132, 2.937, 5.766], [0.816, 5.0, 5.689], [6.099, 10.469, 7.912], [1.917, 8.014, 10.029], [6.217, 2.586, 6.036], [9.75, 4.507, 8.155], [5.315, 5.898, 15.645], [9.269, 3.171, 7.37], [0.504, 5.069, 7.287], [4.152, 6.164, 5.978], [0.719, 6.55, 5.125], [4.188, 9.15, 10.272], [3.755, 4.588, 6.208], [3.553, 4.834, 12.393], [2.544, 9.824, 8.283], [3.454, 4.271, 7.772], [0.03, 8.565, 12.053], [7.463, 6.754, 8.294], [5.473, 3.055, 12.272], [6.355, 0.851, 12.803], [3.888, 0.28, 6.288], [4.923, 3.544, 5.71], [3.168, 8.616, 9.15], [9.679, 10.195, 7.565], [7.06, 4.548, 17.22], [2.833, 2.386, 21.923], [0.107, 2.377, 22.118], [4.237, 7.627, 22.413], [2.865, 0.629, 23.874], [8.117, 0.629, 23.874], [6.612, 2.273, 14.304], [1.707, 6.904, 19.188], [0.101, 5.874, 22.122], [8.111, 4.128, 23.889], [9.442, 4.169, 20.212], [5.144, 3.168, 15.184], [9.564, 5.728, 14.61], [4.129, 8.727, 15.253], [9.484, 4.124, 22.413], [2.861, 4.126, 23.884], [0.426, 0.622, 23.933], [1.112, 7.905, 15.812], [2.824, 5.872, 21.926], [4.326, 7.564, 20.298], [8.074, 5.872, 21.928], [3.283, 5.856, 19.693], [8.084, 2.388, 21.928], [0.108, 9.372, 22.114], [4.456, 4.114, 20.285], [9.351, 7.404, 19.894], [1.575, 2.377, 23.505], [8.114, 7.625, 23.878], [9.469, 2.239, 17.822], [5.672, 7.632, 23.943], [0.194, 5.804, 19.737], [4.919, 4.27, 16.765], [8.466, 1.411, 14.947], [7.35, 2.477, 19.302], [4.237, 4.128, 22.413], [6.826, 2.38, 23.51], [5.353, 9.376, 22.121], [9.36, 9.962, 17.786], [10.058, 0.854, 20.313], [1.712, 4.369, 19.85], [5.703, 0.633, 15.436], [2.516, 9.037, 12.377], [4.129, 5.928, 17.877], [0.422, 7.625, 23.938], [5.452, 2.442, 19.85], [5.677, 0.628, 23.936], [9.489, 7.623, 22.41], [5.67, 4.128, 23.942], [8.623, 0.815, 19.068], [4.243, 0.63, 22.409], [2.862, 7.625, 23.88], [6.821, 5.877, 23.513], [5.358, 2.381, 22.12], [8.586, 3.889, 18.381], [5.35, 5.88, 22.127], [6.048, 9.524, 14.384], [2.831, 9.375, 21.925], [4.959, 7.61, 16.729], [0.12, 6.316, 16.143], [4.928, 2.534, 17.981], [1.574, 9.372, 23.505], [8.156, 9.798, 14.263], [8.083, 9.375, 21.926], [8.35, 8.268, 18.384], [0.42, 4.124, 23.939], [9.494, 0.624, 22.408], [6.824, 9.377, 23.507], [4.666, 0.637, 20.225], [1.041, 3.921, 11.808], [1.57, 5.872, 23.509], [5.123, 8.926, 12.706], [5.296, 9.185, 19.585], [6.349, 7.774, 18.324], [1.762, 5.069, 15.875], [6.62, 8.045, 15.606], [2.146, 9.195, 14.682], [1.946, 1.315, 18.305], [7.196, 9.921, 19.347], [10.187, 0.019, 14.827], [1.551, 6.542, 12.242], [10.131, 5.162, 17.891], [3.965, 0.717, 11.883], [1.839, 3.802, 16.104], [0.851, 3.045, 15.862], [1.344, 2.264, 20.07], [4.347, 9.443, 17.894], [9.244, 4.238, 12.978], [7.48, 5.927, 15.479], [2.94, 3.353, 16.586], [8.936, 0.22, 14.664], [3.778, 0.908, 17.024], [0.478, 1.032, 16.699], [6.025, 5.747, 11.944]]}, "structure_after_r2SCAN": {"cell_angstrom": [10.5, 10.5, 29.0], "elements": "O Si O O Si O O O O O O O Si Si O O Si Si O O Si O O O O O O Si Si O Si Si O Si Si Si O Si O O O Si Si O O O O O Si Si O O Si Si O O O O O O Si O O O O Si O O O O Si O O O O Hf O O Hf O O O O O O O Hf O O O O O O Hf O O O O Hf O O O Hf Hf O O Hf Hf O O O O O O O O Hf O Hf O Hf Hf O Hf O Hf O Hf O Hf Hf O Hf O O Hf O Hf Hf O O Hf O Hf O O O Tm O O O O O O C O Tm O Tm Tm O C Tm Tm O", "tags": "111010100010011100000100100111111011000101011111000100100001010010110010122222112211112221212122112212111122211111121222122221212111212122211211111111111111111111111", "positions_angstrom": [[2.458, 5.366, 10.062], [1.508, 8.023, 11.567], [0.092, 1.636, 10.436], [10.174, 3.996, 5.057], [5.426, 1.512, 11.654], [6.128, 1.006, 5.535], [5.665, 1.465, 10.058], [4.032, 7.667, 8.158], [0.287, 7.834, 7.373], [8.171, 8.088, 7.722], [2.406, 0.498, 15.61], [9.475, 1.37, 5.448], [5.433, 10.312, 6.429], [3.294, 4.162, 9.341], [9.636, 8.538, 9.723], [8.832, 10.416, 11.383], [9.619, 8.668, 8.123], [2.504, 10.096, 6.691], [2.319, 4.42, 5.436], [2.261, 8.677, 5.889], [0.765, 8.012, 5.828], [6.904, 6.858, 9.784], [1.303, 0.606, 6.318], [10.314, 9.224, 5.218], [8.642, 5.511, 11.481], [5.412, 8.695, 6.112], [7.575, 3.194, 5.359], [2.185, 5.168, 11.657], [4.079, 9.588, 11.778], [4.739, 4.227, 10.084], [7.417, 6.486, 11.279], [8.968, 1.408, 10.771], [10.359, 4.075, 9.568], [4.936, 7.294, 6.854], [5.037, 4.542, 11.671], [0.842, 3.049, 10.332], [6.409, 2.52, 7.661], [6.594, 1.3, 8.722], [6.242, 6.45, 7.301], [2.334, 2.871, 9.688], [8.523, 5.543, 8.281], [9.179, 8.87, 11.261], [10.264, 0.127, 6.102], [8.092, 1.342, 9.365], [8.608, 2.532, 11.834], [8.993, 7.153, 16.743], [7.686, 4.08, 14.158], [7.944, 7.964, 11.817], [9.132, 2.937, 5.766], [0.816, 5.0, 5.689], [6.099, 10.469, 7.912], [1.944, 8.0, 10.014], [6.217, 2.586, 6.036], [9.75, 4.507, 8.155], [5.467, 5.961, 15.535], [9.269, 3.171, 7.37], [0.504, 5.069, 7.287], [4.152, 6.164, 5.978], [0.719, 6.55, 5.125], [4.223, 9.174, 10.232], [3.755, 4.588, 6.208], [3.593, 4.843, 12.37], [2.544, 9.824, 8.283], [3.454, 4.271, 7.772], [0.085, 8.58, 12.034], [7.463, 6.754, 8.294], [5.511, 3.071, 12.223], [6.424, 0.87, 12.745], [3.888, 0.28, 6.288], [4.923, 3.544, 5.71], [3.182, 8.623, 9.146], [9.679, 10.195, 7.565], [7.201, 4.599, 17.109], [3.018, 2.439, 21.792], [0.293, 2.43, 21.987], [4.422, 7.68, 22.282], [3.051, 0.682, 23.743], [8.302, 0.682, 23.743], [6.739, 2.304, 14.238], [1.874, 6.969, 19.066], [0.286, 5.927, 21.991], [8.296, 4.181, 23.758], [9.666, 4.184, 20.08], [5.269, 3.219, 15.064], [9.716, 5.771, 14.504], [4.293, 8.821, 15.201], [9.669, 4.177, 22.282], [3.046, 4.179, 23.753], [0.612, 0.675, 23.802], [1.279, 7.943, 15.766], [3.01, 5.924, 21.795], [4.506, 7.613, 20.172], [8.26, 5.925, 21.797], [3.45, 5.92, 19.584], [8.269, 2.441, 21.797], [0.293, 9.425, 21.983], [4.644, 4.188, 20.154], [9.512, 7.456, 19.732], [1.76, 2.43, 23.374], [8.299, 7.678, 23.748], [9.62, 2.323, 17.688], [5.858, 7.685, 23.812], [0.368, 5.873, 19.617], [5.054, 4.33, 16.644], [8.66, 1.466, 14.818], [7.507, 2.55, 19.183], [4.422, 4.181, 22.282], [7.011, 2.433, 23.379], [5.539, 9.43, 21.99], [9.513, 10.04, 17.633], [10.183, 0.912, 20.177], [1.897, 4.447, 19.735], [5.91, 0.692, 15.393], [2.596, 9.016, 12.329], [4.277, 5.976, 17.755], [0.608, 7.678, 23.807], [5.615, 2.509, 19.732], [5.862, 0.681, 23.805], [9.674, 7.676, 22.279], [5.855, 4.181, 23.811], [8.767, 0.884, 18.922], [4.428, 0.683, 22.278], [3.047, 7.678, 23.75], [7.006, 5.93, 23.382], [5.544, 2.434, 21.989], [8.743, 3.956, 18.274], [5.536, 5.933, 21.996], [6.162, 9.569, 14.342], [3.017, 9.428, 21.794], [5.113, 7.662, 16.675], [0.274, 6.352, 16.04], [5.073, 2.604, 17.871], [1.759, 9.425, 23.374], [8.285, 9.849, 14.17], [8.269, 9.428, 21.795], [8.514, 8.337, 18.251], [0.605, 4.177, 23.808], [9.679, 0.677, 22.277], [7.009, 9.43, 23.376], [4.84, 0.696, 20.08], [1.092, 3.91, 11.782], [1.755, 5.925, 23.378], [5.215, 8.946, 12.65], [5.478, 9.243, 19.501], [6.522, 7.812, 18.235], [1.918, 5.109, 15.695], [6.77, 8.108, 15.54], [2.289, 9.244, 14.625], [2.051, 1.372, 18.19], [7.374, 9.98, 19.224], [10.348, 0.039, 14.667], [1.583, 6.539, 12.227], [10.303, 5.211, 17.766], [4.004, 0.722, 11.882], [1.985, 3.841, 15.938], [0.998, 3.086, 15.673], [1.449, 2.365, 19.947], [4.512, 9.479, 17.82], [9.369, 4.252, 12.947], [7.629, 5.988, 15.397], [3.068, 3.392, 16.459], [9.093, 0.26, 14.538], [3.886, 0.959, 17.004], [0.589, 1.081, 16.569], [6.066, 5.758, 11.931]]}, "notes_on_the_results": {"known_limit": "Where our DFT code holds a lanthanide's 4f shell in the core, it uses pslibrary's PAW files with an added f projector. That projector was set by agreement with VASP, so a repeat in VASP isn't wholly independent. "}, "run_times": ["melt and quench of 2 cells with the learned potential PET-MAD, 64 runs (165 atoms): 2,733 to 6,020 s each on 4 vCPUs (AMD EPYC).", "r²SCAN relaxation in our DFT code, 126 runs (165 atoms): 150 to 1,183 s each on 16 vCPUs (AMD EPYC, Intel Xeon).", "HSE06 single point in our DFT code, 4 runs (165 atoms): 540 to 1,807 s each on 16 vCPUs (AMD EPYC, Intel Xeon)."]}